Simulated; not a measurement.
{"formula": "CdAu2I4", "space_group": "I-4", "property": "spin–orbit splittings at the band edges", "method": {"name": "r²SCAN with spin–orbit coupling", "program": "dft", "known_error": "In our tests on 11 semiconductors with no atom heavier than tellurium, r²SCAN's split-off energies were typically 5% under the measured ones (in Carrier and Wei, arXiv:cond-mat/0403409), while its gaps are usually too narrow, and its spin splittings have had only one test against measurement (Sakano et al., arXiv:1205.3005)."}, "notes": ["The bands, and so the gap, were made self-consistent with spin–orbit coupling, with no atom moved.", "The remaining notes are on the crystal's structure and ground state.", "In our tests on compounds of Rh, Ir, Pd, Pt or Au with oxygen or a halogen, the gap in r²SCAN+rVV10 was typically 30 to 50% narrower than HSE06's, which may itself be too wide.", "With spin–orbit coupling a gap in r²SCAN+rVV10 is usually too narrow, so it needn't be nearer the real one than the gap without."], "values": {"r²SCAN_gap_without_the_coupling_eV": 1.33, "r²SCAN_gap_with_the_coupling_eV": 1.12, "valence_top_at": "Γ", "conduction_bottom_at": "Γ", "valence_split_off_energy_eV": 0.39, "valence_spin_splitting_meV": 0, "valence_spin_splitting_coefficient_α_eV_Å": "under 0.05", "conduction_spin_splitting_meV": 0, "conduction_spin_splitting_coefficient_α_eV_Å": 0.12}, "structure": {"cell": {"a": 6.237, "c": 12.673}, "sites": [["Cd", "2a", 0, 0, 0], ["Au", "2b", 0, 0, 0.5], ["Au", "2c", 0, 0.5, 0.25], ["I", "8g", 0.229, 0.2674, 0.6348]], "relaxed_in": "r²SCAN+rVV10", "starting_structure": "a calculated one from the Open Quantum Materials Database"}, "ground_state": {"method": "r²SCAN+rVV10", "program": "dft", "energy_above_hull_meV_per_atom": 123, "magnetic_order": "none"}, "notes_on_the_results": {"notes": ["Without the coupling, the valence edge at Γ has three levels within 21 meV. With it, the second pair of levels there lies 17 meV lower than the first, and the third 399 meV lower. That fits one threefold level which the crystal field has split, with a split-off energy of 391 meV, though the levels' orbitals weren't examined.", "Without the coupling, the conduction edge isn't a threefold level that lies clear of the other bands, so it gets no split-off energy.", "Spins at the valence edge: the band's two branches lie within 1 meV of each other. Near Γ they have no splitting that is linear in k, or one with a coefficient under 0.05 eV Å. The fit gives about 0.034, which is too small to be resolved here.", "Spins at the conduction edge: the band's two branches lie within 1 meV of each other. Near Γ they part by 2αk, with a linear coefficient α of 0.12 eV Å across [0 0 1] and next to nothing along it. The spins turn the opposite way to k as k goes round the point, in Dresselhaus's pattern. Their component along any one axis makes up at most 50% of their squared length, with each direction of k weighted by its splitting squared. Rashba's pattern makes up 0% of the spins' squared length, with the same weights."]}, "run_times": {"this_property": ["r²SCAN single point, 2 runs (7 atoms): 10 s (36 k-points) and 25 s (144 k-points) on 4 vCPUs (Intel Xeon).", "r²SCAN single point with band energies, 2 runs (7 atoms, 36 k-points): 10 s (bands at 3 k-points) and 36 s (bands at 49 k-points) on 4 vCPUs (Intel Xeon).", "r²SCAN+SOC single point with band energies (7 atoms, 36 k-points, with a search for the band edges over many further k-points): 36 s on 16 vCPUs (Intel Xeon).", "Together these used 15 vCPU-minutes."]}}